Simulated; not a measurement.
{"formula": "NbVPd", "space_group": "P-1", "property": "electric field gradients and quadrupole couplings", "method": {"name": "r²SCAN", "program": "our DFT code", "known_error": "In our tests on 74 crystals, 83 quadrupole couplings of various elements lay typically 10% from the measured ones, and within 25% four times in five, though small ones can be far off."}, "notes": ["The gradients are for atoms at rest. Vzz is the tensor's principal value of largest size. A coupling is the size of eQVzz/h, for the isotope's tabulated quadrupole moment Q (Stone, IAEA, INDC(NDS)-0833, 2021).", "The gradient at Pd is what is left of large parts that cancel. In our repeats of gradients over 0.3 × 10²¹ V/m² that passed our other checks, our DFT code's and VASP's sizes differed by over a quarter at 3 of 36 sites of Pd and 12 of 55 of Pt."], "caution": "Some of these results are doubtful; see the notes after them.", "structure": {"cell": {"a": 2.735, "b": 5.417, "c": 6.589, "alpha": 98.16, "beta": 100.23, "gamma": 102.99}, "sites": [["Nb", "2i", 0.1748, 0.0873, 0.3223], ["V", "2i", 0.1476, 0.5821, 0.3468], ["Pd", "2i", 0.4346, 0.7358, 0.0088]], "relaxed_in": "r²SCAN", "starting_structure": "a calculated one from the Alexandria database"}, "values": {"sites": {"Nb": {"Vzz_1e21_V_per_m2": 3.28, "asymmetry": 0.83, "Vzz_axis": "at 47° to its shortest bond (to V)", "isotope": "93Nb", "quadrupole_coupling_size_MHz": 25.4, "highest_NQR_line_MHz": 3.98}, "V": {"Vzz_1e21_V_per_m2": -1.97, "asymmetry": 0.41, "isotope": "51V", "quadrupole_coupling_size_MHz": 2.47, "highest_NQR_line_MHz": 0.52}, "Pd": {"Vzz_1e21_V_per_m2": -3.09, "asymmetry": 0.87, "isotope": "105Pd", "quadrupole_coupling_size_MHz": 49.3, "highest_NQR_line_MHz": 13.3}}}, "ground_state": {"method": "r²SCAN", "program": "our DFT code", "energy_above_hull_meV_per_atom": 79, "magnetic_order": "none"}, "notes_on_the_results": {"notes": ["By Löwdin's projections, Nb's d orbitals hold 4.40 electrons, and dxy + dx²−y² − (dxz + dyz)/2 − dz² is −0.11, with z along the axis of Vzz. These counts move charge from anions to cations, so they compare only between sites with like neighbours, and to about 0.03 electron. A positive imbalance makes Vzz more positive, but uneven p orbitals, which aren't counted, often outweigh it.", "At V and Pd, a coarser mesh of k-points may change the gradient by up to a quarter, or by 0.04 × 10²¹ V/m² where it is small.", "Where the asymmetry is near 1, Vzz's sign and axis say little."]}, "run_times": {"this_property": ["Our DFT code, r²SCAN single point with electric field gradients, 2 runs (6 atoms): 22 s (2,300 k-points) and 56 s (4,680 k-points) on 16 vCPUs (AMD EPYC).", "Our DFT code, r²SCAN single point (6 atoms, 1,080 k-points): 18 s on 16 vCPUs (AMD EPYC).", "Together these used 26 vCPU-minutes."]}}